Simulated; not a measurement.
{"formula": "ScRhF6", "space_group": "R-3", "property": "a calculation that gave no result", "of": {"calculation": "the study of a defect", "settings": {"put": "Cr", "on": "Rh", "light": true}}, "method": {"name": "the study of a defect, for the crystal as relaxed in r²SCAN", "program": "VASP 6.6.1"}, "notes": ["The remaining notes are on the crystal's structure and ground state.", "In our tests on compounds of Rh, Ir, Pd, Pt or Au with oxygen or a halogen, the gap in r²SCAN was typically 30 to 50% narrower than HSE06's, which may itself be too wide."], "structure": {"cell": {"a": 5.121, "c": 13.945}, "sites": [["Sc", "3a", 0, 0, 0], ["Rh", "3b", 0, 0, 0.5], ["F", "18f", 0.0053, 0.3712, 0.2494]], "relaxed_in": "r²SCAN", "starting_structure": "a calculated one, made by putting other elements into a structure from the Materials Project or the Crystallography Open Database and relaxing it with the learned potential PET-OMat"}, "ground_state": {"method": "r²SCAN", "program": "our DFT code", "energy_above_hull_meV_per_atom": 22, "magnetic_order": "none"}, "notes_on_the_results": {"notes": ["Its levels aren't settled, since at a charge of +3 and +1 a run didn't finish or didn't settle."]}, "run_times": {"this_calculation": ["Our DFT code, r²SCAN single point (8 atoms, 98 k-points): 6 s on 4 vCPUs (Intel Xeon).", "Our DFT code, HSE06 single point with band energies (8 atoms, 98 k-points, bands at 3 k-points): 28 s on 16 vCPUs (Intel Xeon).", "Our DFT code, r²SCAN single point with band energies (8 atoms, 6×6×6 k-mesh, bands at 4 k-points): 6 s on 4 vCPUs (Intel Xeon).", "Our DFT code, r²SCAN DFPT Γ-point phonons, permittivity and Born charges with their ground state (8 atoms, 162 k-points, 648-point k-mesh for the field's response in a reduced basis): 2.9 min on 16 vCPUs (Intel Xeon)."]}}